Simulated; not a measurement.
{"formula": "TeSe4", "space_group": "Cc", "property": "Raman spectrum", "method": {"name": "harmonic modes at Γ, from force constants by displacements in r²SCAN+rVV10, and Born charges and Raman tensors by perturbation theory in r²SCAN, with Placzek's formula for a powder's areas at 532 nm and 300 K, off resonance", "program": "The DFT code, with our own scripts for the modes, their symmetries and their areas", "known_error": "In our tests on 40 insulators, half of 110 measured Raman lines were met within 1.4%, and nine in ten within 7%; the line of largest area was the one that is measured strongest in 8 of 10 crystals (whose spectra we took from memory), and no efficiency was set against a measured one."}, "notes": ["Strongest means of largest area. Widths aren't calculated, and a narrow line may stand taller.", "Only a few kinds of bond are examined in naming a mode's motion, so it may also stretch others.", "Polar modes are given at their transverse frequencies, with only the Raman area that is scattered within about 15 cm⁻¹ of those. Their longitudinal and oblique waves scatter at other frequencies, and are left out of the lines, the total and the shares.", "Stability away from Γ wasn't calculated.", "The values leave out spin–orbit coupling.", "The remaining notes are on the crystal's structure and ground state.", "Without spin–orbit coupling, a narrow gap in r²SCAN+rVV10 of a compound of Sb, Te, Hg or Tl can be too wide as well as too narrow."], "caution": "Some of these results are doubtful; see the notes after them.", "structure": {"cell": {"a": 14.878, "b": 4.822, "c": 10.174, "beta": 118.16}, "sites": [["Te", "4a", 0, 0.2116, 0], ["Se", "4a", 0.0762, 0.4433, 0.7494], ["Se", "4a", 0.1505, 0.1501, 0.6499], ["Se", "4a", 0.3561, 0.4734, 0.5494], ["Se", "4a", 0.3942, 0.305, 0.7836]], "relaxed_in": "r²SCAN+rVV10", "starting_structure": "a calculated one from the Alexandria database"}, "values": {"lines_allowed_by_symmetry": 27, "strongest_line_cm-1": 123, "strongest_line_percent_of_area": 20, "strongest_line_efficiency_1e-9_per_cm_per_sr": 53000, "total_efficiency_1e-9_per_cm_per_sr": 270000, "lines": [{"frequency_cm-1": 33, "symmetry": "A′", "area_percent_of_strongest": null, "kinetic_energy_and_motion": "Se 70%, Te 30%"}, {"frequency_cm-1": 36, "symmetry": "A″", "area_percent_of_strongest": null, "kinetic_energy_and_motion": "Se 84%, Te 16%; shifts Se₂ groups"}, {"frequency_cm-1": 43, "symmetry": "A″", "area_percent_of_strongest": null, "kinetic_energy_and_motion": "Se 85%, Te 15%; shifts Se₂ groups"}, {"frequency_cm-1": 50, "symmetry": "A′", "area_percent_of_strongest": 56, "kinetic_energy_and_motion": "Se 95%; shifts Se₂ groups"}, {"frequency_cm-1": 55, "symmetry": "A″", "area_percent_of_strongest": 15, "kinetic_energy_and_motion": "Se 76%, Te 24%; shifts Se₂ groups"}, {"frequency_cm-1": 60, "symmetry": "A′", "area_percent_of_strongest": 15, "kinetic_energy_and_motion": "Se 96%; shifts Se₂ groups"}, {"frequency_cm-1": 69, "symmetry": "A′", "area_percent_of_strongest": 13, "kinetic_energy_and_motion": "Se 83%, Te 17%"}, {"frequency_cm-1": 71, "symmetry": "A″", "area_percent_of_strongest": "<1", "kinetic_energy_and_motion": "Se 76%, Te 24%"}, {"frequency_cm-1": 81, "symmetry": "A″", "area_percent_of_strongest": 16, "kinetic_energy_and_motion": "Se 98%; shifts Se₂ groups"}, {"frequency_cm-1": 88, "symmetry": "A′", "area_percent_of_strongest": 36, "kinetic_energy_and_motion": "Se 91%"}, {"frequency_cm-1": 88, "symmetry": "A″", "area_percent_of_strongest": 9, "kinetic_energy_and_motion": "Se 87%; turns Se₂ groups"}, {"frequency_cm-1": 96, "symmetry": "A′", "area_percent_of_strongest": 4, "kinetic_energy_and_motion": "Se 92%; turns Se₂ groups"}, {"frequency_cm-1": 108, "symmetry": "A″", "area_percent_of_strongest": 7, "kinetic_energy_and_motion": "Se 90%; shifts Se₂ groups"}, {"frequency_cm-1": 115, "symmetry": "A′", "area_percent_of_strongest": 10, "kinetic_energy_and_motion": "Se 71%, Te 29%"}, {"frequency_cm-1": 120, "symmetry": "A″", "area_percent_of_strongest": 25, "kinetic_energy_and_motion": "Se 70%, Te 30%"}, {"frequency_cm-1": 123, "symmetry": "A′", "area_percent_of_strongest": 100, "kinetic_energy_and_motion": "Te 58%, Se 42%; stretches Te–Se"}, {"frequency_cm-1": 143, "symmetry": "A″", "area_percent_of_strongest": 13, "kinetic_energy_and_motion": "Se 73%, Te 27%; stretches Te–Se"}, {"frequency_cm-1": 148, "symmetry": "A′", "area_percent_of_strongest": 11, "kinetic_energy_and_motion": "Se 95%; turns Se₂ groups"}, {"frequency_cm-1": 155, "symmetry": "A″", "area_percent_of_strongest": 15, "kinetic_energy_and_motion": "Se 63%, Te 37%; stretches Te–Se"}, {"frequency_cm-1": 161, "symmetry": "A″", "area_percent_of_strongest": 13, "kinetic_energy_and_motion": "Se 66%, Te 34%; stretches Te–Se"}, {"frequency_cm-1": 162, "symmetry": "A′", "area_percent_of_strongest": 56, "kinetic_energy_and_motion": "Se 63%, Te 37%; stretches Te–Se"}, {"frequency_cm-1": 200, "symmetry": "A″", "area_percent_of_strongest": 21, "kinetic_energy_and_motion": "Se 61%, Te 39%; stretches Te–Se"}, {"frequency_cm-1": 208, "symmetry": "A′", "area_percent_of_strongest": 36, "kinetic_energy_and_motion": "Se 62%, Te 38%; stretches Te–Se"}, {"frequency_cm-1": 262, "symmetry": "A′", "area_percent_of_strongest": 18, "kinetic_energy_and_motion": "Se 98%; stretches Se–Se"}, {"frequency_cm-1": 271, "symmetry": "A″", "area_percent_of_strongest": 9, "kinetic_energy_and_motion": "Se 99%; stretches Se–Se"}, {"frequency_cm-1": 277, "symmetry": "A″", "area_percent_of_strongest": "<1", "kinetic_energy_and_motion": "Se 99%; stretches Se–Se"}, {"frequency_cm-1": 280, "symmetry": "A′", "area_percent_of_strongest": 5, "kinetic_energy_and_motion": "Se 99%; stretches Se–Se"}], "optical_modes_by_where_symmetry_allows_them": {"Raman and infrared": "13A′ + 14A″"}, "mean_electronic_permittivity": 10.86}, "ground_state": {"method": "r²SCAN+rVV10", "program": "dft", "energy_above_hull_meV_per_atom": 117, "magnetic_order": "none"}, "notes_on_the_results": {"notes": ["Its lines under 50 cm⁻¹ aren't counted among the strongest, in the shares or in the efficiencies. They lie close to the laser's own line, and their areas go nearly as the inverse square of an unsure frequency. As calculated, and in percent of the strongest line above 50 cm⁻¹, those areas are 97 at 33, 44 at 36 and 26 at 43 cm⁻¹.", "In the vibration at 123 cm⁻¹, with the largest move of an atom taken as 0.1 Å, the first-order changes of length include −0.15 to +0.17 Å for Te–Se (2.58 to 2.81 Å long, and changing most at 2.79).", "For the three strongest lines above 50 cm⁻¹, the sites with at least 15% of the kinetic energy are: Te (58%) and Se1 (21%) in the A′ line at 123 cm⁻¹; Se1 (37%), Se2 (32%) and Se4 (15%) in the A′ line at 50 cm⁻¹; Se2 (47%) and Te (37%) in the A′ line at 162 cm⁻¹. An element's sites are numbered in the structure's order.", "With a least direct gap of only 0.94 eV in r²SCAN+rVV10, the Raman strengths are rough, and in our test a gap of 1.2 eV gave ZnO the wrong strongest line. They grow fast as a gap narrows, so any error in the gap shows in them, and a laser of 2.33 eV that is near the real gap, or above it, gives other strengths, by resonance."]}, "run_times": {"this_property": ["r²SCAN+rVV10 finite-difference Γ-point phonons with their ground state (10 atoms, 81 k-points): 10 s on one H100 GPU.", "r²SCAN DFPT permittivity and Born charges with their ground state (10 atoms, 81 k-points, 375-point k-mesh for the density and further k-points of its own for the field's response): 10 s on one H100 GPU.", "r²SCAN DFPT Raman tensors and χ⁽²⁾ with their ground state (10 atoms, 75 k-points, 500-point k-mesh for the density and further k-points of its own for the field's response): 12 min on 16 vCPUs (AMD EPYC).", "Together these used 3.2 vCPU-hours and 20 s of an H100."]}}